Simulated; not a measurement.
{"material": "amorphous SiO₂/largely crystalline HfO₂ with an oxide layer of 50% P and 50% W", "family": "dipole layers between amorphous silica and largely crystalline hafnia", "design": {"dopant": "W", "codopant": "P", "share": 50}, "added_cations_1e14_per_cm2": {"P": 3.63, "W": 3.63}, "method": "Learned potentials made this structure. NEP89 quenched the two films, and PET-MAD relaxed them, and then, with every mass set to 25 u, melted the middle of the stack at 5000 K, held it at 3200 K for 4.5 ps, cooled it to 1400 K in 9 ps and then to 100 K, and relaxed it. r²SCAN at 500 eV (PAW, Γ point, dipole correction) then relaxed it for up to 12 steps, towards 0.12 eV/Å. Atoms tagged 0 stayed where the potentials put them, and those tagged 2 moved as one body. The undoped stacks' and crystalline oxides' values were calculated beforehand in the DFT code, with the same PAW files. A threshold shift is the vacuum step of a blank, which is the same stack with a layer of HfO₂, less this stack's. In trials with P alone, no chain of bonds joined the silica to the hafnia in 3 of 16 cells. The shift of such a cell is that of two separate faces with the oxide between them, and not of a bonded gate stack.", "check_against_measurements": "This method missed its check: for six elements, differences between mean shifts were 0.32 V off, where 0.25 was allowed and predicting no change gives 0.44. That supports a large change's direction, and not its size. The other quantities are unchecked. No measured shift was compared for P. No measured shift was compared for W.", "limits": "There is no silicon channel, gate metal or fixed charge, and the layer was put at the interface by hand. The potentials have no explicit long-range electrostatics. PET-MAD's energies favour large dipoles more than r²SCAN's do, so it probably exaggerates differences between layers. The slab's free faces can set its gap. The melt's height is fixed by an assumed volume for each oxide, which the added thickness mostly repeats.", "note": "This is one small glass. Its step scatters from glass to glass by 0.6 to 1.2 V, depending on the layer, so only the mean of many is a prediction. A state's shares are as the DFT code divides it among the atoms, and another division would give other shares.", "zero_of_the_shifts": "The blank only adds HfO₂ to HfO₂, which should shift nothing, yet its vacuum step lies 0.26 ± 0.05 V from that of the stack with no layer, for an unknown cause. So the zero of these shifts is unsure by about that much, and those from the blank were mostly more negative than the measured ones.", "threshold_shift_of_all_cells_V": {"mean": -0.335, "standard_error": 0.097, "cells": 124, "mean_from_the_stack_with_no_layer": -0.058}, "r2SCAN": {"vacuum_step_hafnia_less_silica_eV": -0.222, "slab_gap_eV": 1.981, "highest_filled_state_shares": {"O": 0.96, "Si": 0.0, "Hf": 0.04, "W": 0.0, "P": 0.0}, "lowest_empty_state_shares": {"O": 0.39, "Si": 0.01, "Hf": 0.03, "W": 0.57, "P": 0.01}, "threshold_shift_V": -1.069, "largest_force_left_eV_per_angstrom": 0.086, "dopants": {"P": {"effective_coordination_number": 3.92, "oxygen_bond_angstrom": 1.538, "share_of_its_oxygens_on_Si": 0.2, "share_of_its_oxygens_on_Hf": 0.47}, "W": {"effective_coordination_number": 4.45, "oxygen_bond_angstrom": 1.836, "share_of_its_oxygens_on_Si": 0.26, "share_of_its_oxygens_on_Hf": 0.37}}, "Si_O_Si_bridges": 44, "oxygens_on_one_Si": 8, "O_O_bonds": 0}, "structure_from_the_learned_potentials": {"cell_angstrom": [10.5, 10.5, 31.0], "elements": "O Si O Si O O O Si Si Si Si O O O O O O O Si O O O O O O O O Si Si O O O Si Si Si Si O O O O O Si O Si Si O O Si O O O Si Si Si O O Si O O O O O O O O O O Si Si O O Si O O O Hf Hf O O O O Hf Hf O O Hf O O O Hf Hf O Hf O O O O O O Hf Hf Hf O Hf Hf O O O O O O O O O Hf Hf Hf O O O O Hf Hf O O O Hf O O Hf O Hf Hf O Hf O O O O Hf O O O O O O O O O W O O P O O O O W O O O O P O P W O O O W O P O O", "tags": "000111001000100001110011001000101100001100001110000111111100111110111110122111221122221221111121112222111211111111122221222222111121212122122222111111111111111111111111111111", "positions_angstrom": [[5.39, 8.342, 6.043], [2.246, 3.444, 6.126], [2.34, 6.485, 8.111], [3.587, 8.938, 11.147], [9.19, 5.28, 10.893], [5.219, 8.688, 14.926], [1.194, 2.421, 5.409], [0.856, 8.887, 6.625], [8.967, 4.156, 9.722], [4.861, 2.137, 6.741], [2.404, 6.354, 6.481], [0.125, 1.775, 7.734], [9.671, 9.253, 10.432], [1.341, 10.381, 6.187], [5.27, 7.155, 8.358], [6.27, 3.005, 6.753], [5.158, 4.375, 8.601], [3.406, 3.522, 10.417], [1.797, 0.851, 11.238], [2.615, 7.963, 15.1], [3.773, 2.955, 5.834], [7.704, 4.504, 8.637], [9.132, 8.812, 12.998], [3.307, 4.204, 13.009], [3.962, 6.274, 6.113], [1.108, 8.76, 8.222], [2.496, 8.033, 10.335], [6.443, 4.4, 7.606], [5.823, 9.786, 6.656], [7.312, 9.922, 6.067], [7.54, 0.371, 10.597], [1.628, 7.661, 5.886], [4.443, 4.853, 13.903], [7.22, 1.915, 10.96], [0.986, 2.712, 8.714], [5.941, 8.342, 9.214], [6.418, 5.698, 6.614], [5.719, 9.681, 8.285], [3.185, 0.018, 10.986], [0.312, 7.334, 11.992], [4.353, 1.982, 8.292], [0.433, 1.247, 6.23], [5.031, 0.62, 6.183], [8.786, 10.09, 6.62], [10.318, 8.909, 11.86], [5.055, 8.585, 10.556], [3.599, 8.62, 12.735], [1.553, 7.498, 9.124], [9.752, 8.802, 6.357], [9.444, 0.815, 5.768], [1.853, 4.984, 5.791], [2.446, 3.704, 11.745], [0.188, 5.949, 11.102], [3.971, 7.968, 14.171], [0.847, 10.194, 11.99], [1.941, 2.198, 12.163], [9.022, 7.679, 14.162], [5.82, 2.468, 10.405], [0.121, 3.906, 9.361], [8.699, 10.322, 8.235], [7.494, 8.343, 9.592], [4.424, 6.432, 13.852], [7.994, 3.693, 14.416], [0.339, 6.619, 9.631], [1.388, 1.568, 9.827], [2.088, 3.343, 7.725], [1.386, 4.897, 11.439], [8.341, 9.745, 9.696], [4.636, 3.087, 9.458], [8.466, 2.785, 10.437], [7.11, 2.128, 12.637], [5.295, 6.881, 6.756], [6.341, 0.626, 22.015], [7.842, 0.595, 25.587], [7.514, 9.345, 23.774], [5.452, 5.964, 21.209], [4.19, 10.221, 18.979], [6.356, 2.293, 19.82], [10.283, 0.6, 25.536], [4.985, 9.351, 23.577], [3.249, 1.716, 15.551], [1.65, 5.904, 21.205], [1.152, 4.095, 24.062], [2.591, 4.094, 25.589], [5.032, 7.599, 25.536], [8.988, 5.845, 25.162], [7.112, 10.25, 16.621], [7.842, 4.095, 25.591], [2.265, 2.345, 23.775], [10.498, 2.381, 21.474], [0.324, 4.618, 17.498], [8.887, 8.188, 20.574], [7.199, 1.138, 18.27], [8.889, 0.14, 21.261], [2.592, 0.594, 25.588], [9.473, 4.87, 15.949], [8.154, 8.473, 15.291], [0.952, 0.582, 21.962], [7.514, 2.346, 23.775], [3.736, 5.844, 25.164], [3.737, 9.343, 25.162], [6.402, 4.096, 24.064], [0.723, 9.514, 19.426], [7.686, 3.899, 19.773], [10.435, 9.42, 21.46], [2.264, 9.345, 23.774], [3.498, 6.187, 21.308], [7.197, 5.9, 19.858], [4.409, 4.26, 15.407], [1.061, 4.074, 21.878], [4.072, 0.663, 20.636], [6.085, 4.135, 21.748], [10.249, 4.488, 13.526], [0.973, 7.646, 21.971], [5.106, 2.138, 21.395], [1.151, 0.595, 24.063], [8.988, 2.345, 25.164], [10.283, 4.1, 25.533], [10.237, 2.352, 23.578], [7.621, 7.968, 17.822], [7.843, 7.595, 25.588], [1.152, 7.595, 24.061], [8.987, 9.345, 25.163], [2.592, 7.593, 25.587], [10.236, 9.354, 23.577], [10.235, 5.854, 23.577], [7.209, 9.514, 21.204], [6.422, 10.09, 19.466], [9.216, 0.492, 17.77], [8.76, 6.954, 19.037], [2.264, 5.844, 23.774], [0.797, 1.075, 18.03], [6.401, 7.595, 24.063], [3.653, 3.418, 17.783], [6.401, 0.594, 24.062], [8.782, 3.207, 21.162], [7.514, 5.844, 23.776], [10.283, 7.6, 25.533], [1.094, 7.066, 19.547], [3.737, 2.344, 25.164], [4.987, 2.351, 23.58], [5.032, 4.099, 25.535], [5.033, 0.596, 25.535], [4.985, 5.854, 23.579], [0.147, 9.453, 16.176], [5.871, 4.232, 13.269], [0.726, 2.783, 17.053], [0.525, 2.018, 19.631], [5.32, 1.381, 17.419], [8.943, 10.157, 16.079], [10.23, 7.079, 17.377], [6.004, 2.298, 14.91], [3.533, 4.18, 19.175], [7.985, 2.923, 18.054], [0.023, 7.358, 14.678], [3.612, 3.223, 20.348], [6.311, 7.705, 21.822], [4.466, 2.591, 16.295], [4.943, 8.688, 17.669], [6.009, 6.516, 16.304], [9.052, 0.881, 14.911], [2.09, 4.768, 19.133], [9.175, 4.817, 14.455], [8.391, 6.16, 14.019], [1.749, 8.385, 19.134], [6.221, 8.191, 16.549], [4.695, 5.168, 19.249], [3.079, 8.686, 19.807], [1.651, 5.776, 16.367], [1.1, 7.482, 16.18], [2.064, 8.333, 17.622], [6.73, 3.061, 13.807], [9.518, 5.012, 18.995], [2.682, 0.528, 18.053]]}, "structure_after_r2SCAN": {"cell_angstrom": [10.5, 10.5, 31.0], "elements": "O Si O Si O O O Si Si Si Si O O O O O O O Si O O O O O O O O Si Si O O O Si Si Si Si O O O O O Si O Si Si O O Si O O O Si Si Si O O Si O O O O O O O O O O Si Si O O Si O O O Hf Hf O O O O Hf Hf O O Hf O O O Hf Hf O Hf O O O O O O Hf Hf Hf O Hf Hf O O O O O O O O O Hf Hf Hf O O O O Hf Hf O O O Hf O O Hf O Hf Hf O Hf O O O O Hf O O O O O O O O O W O O P O O O O W O O O O P O P W O O O W O P O O", "tags": "000111001000100001110011001000101100001100001110000111111100111110111110122111221122221221111121112222111211111111122221222222111121212122122222111111111111111111111111111111", "positions_angstrom": [[5.39, 8.342, 6.043], [2.246, 3.444, 6.126], [2.34, 6.485, 8.111], [3.602, 9.009, 11.093], [9.187, 5.304, 10.87], [5.336, 8.845, 14.821], [1.194, 2.421, 5.409], [0.856, 8.887, 6.625], [8.981, 4.173, 9.715], [4.861, 2.137, 6.741], [2.404, 6.354, 6.481], [0.125, 1.775, 7.734], [9.727, 9.282, 10.37], [1.341, 10.381, 6.187], [5.27, 7.155, 8.358], [6.27, 3.005, 6.753], [5.158, 4.375, 8.601], [3.455, 3.524, 10.424], [1.847, 0.902, 11.23], [2.711, 8.144, 14.986], [3.773, 2.955, 5.834], [7.704, 4.504, 8.637], [9.152, 8.947, 12.896], [3.374, 4.302, 12.985], [3.962, 6.274, 6.113], [1.108, 8.76, 8.222], [2.511, 8.083, 10.308], [6.443, 4.4, 7.606], [5.823, 9.786, 6.656], [7.312, 9.922, 6.067], [7.574, 0.377, 10.612], [1.628, 7.661, 5.886], [4.539, 5.022, 13.793], [7.254, 1.928, 10.949], [0.986, 2.712, 8.714], [5.941, 8.342, 9.214], [6.418, 5.698, 6.614], [5.719, 9.681, 8.285], [3.227, 0.09, 10.899], [0.343, 7.392, 11.977], [4.353, 1.982, 8.292], [0.433, 1.247, 6.23], [5.031, 0.62, 6.183], [8.786, 10.09, 6.62], [10.37, 8.962, 11.805], [5.069, 8.602, 10.546], [3.642, 8.789, 12.684], [1.553, 7.498, 9.124], [9.752, 8.802, 6.357], [9.444, 0.815, 5.768], [1.853, 4.984, 5.791], [2.502, 3.748, 11.746], [0.192, 5.951, 11.169], [4.082, 8.13, 14.087], [0.904, 10.237, 11.949], [2.004, 2.24, 12.17], [9.027, 7.883, 14.11], [5.856, 2.456, 10.372], [0.121, 3.906, 9.361], [8.699, 10.322, 8.235], [7.498, 8.354, 9.594], [4.518, 6.599, 13.703], [8.117, 3.872, 14.201], [0.366, 6.612, 9.672], [1.4, 1.608, 9.834], [2.088, 3.343, 7.725], [1.442, 4.916, 11.396], [8.357, 9.749, 9.698], [4.661, 3.079, 9.457], [8.494, 2.794, 10.422], [7.128, 2.2, 12.608], [5.295, 6.881, 6.756], [6.486, 1.081, 21.859], [7.994, 1.056, 25.435], [7.666, 9.806, 23.621], [5.584, 6.405, 21.089], [4.327, 10.639, 18.829], [6.462, 2.703, 19.665], [10.435, 1.061, 25.384], [5.138, 9.812, 23.425], [3.335, 2.072, 15.447], [1.781, 6.367, 21.079], [1.304, 4.556, 23.91], [2.743, 4.555, 25.437], [5.184, 8.061, 25.383], [9.14, 6.306, 25.01], [7.226, 10.617, 16.482], [7.994, 4.556, 25.439], [2.417, 2.806, 23.622], [10.631, 2.842, 21.34], [0.401, 4.94, 17.395], [9.029, 8.605, 20.48], [7.341, 1.514, 18.153], [9.033, 0.586, 21.069], [2.744, 1.055, 25.436], [9.567, 5.06, 15.772], [8.17, 8.736, 15.19], [1.09, 1.04, 21.793], [7.666, 2.807, 23.623], [3.889, 6.305, 25.011], [3.89, 9.804, 25.01], [6.554, 4.558, 23.912], [0.821, 9.968, 19.239], [7.783, 4.311, 19.648], [10.582, 9.87, 21.326], [2.416, 9.806, 23.622], [3.629, 6.646, 21.128], [7.321, 6.336, 19.733], [4.582, 4.55, 15.334], [1.19, 4.532, 21.727], [4.195, 1.09, 20.469], [6.224, 4.564, 21.586], [10.256, 4.894, 13.293], [1.15, 8.126, 21.824], [5.228, 2.562, 21.254], [1.303, 1.056, 23.911], [9.14, 2.807, 25.012], [10.435, 4.561, 25.38], [10.389, 2.813, 23.426], [7.818, 8.376, 17.708], [7.995, 8.056, 25.436], [1.304, 8.056, 23.908], [9.139, 9.806, 25.011], [2.744, 8.055, 25.434], [10.388, 9.815, 23.425], [10.388, 6.315, 23.425], [7.356, 9.951, 21.095], [6.569, 10.487, 19.348], [9.386, 0.858, 17.58], [8.914, 7.337, 18.971], [2.416, 6.305, 23.622], [0.928, 1.501, 17.946], [6.554, 8.056, 23.91], [3.757, 3.766, 17.709], [6.553, 1.056, 23.91], [8.892, 3.606, 21.01], [7.667, 6.305, 23.624], [10.435, 8.061, 25.381], [1.132, 7.519, 19.424], [3.889, 2.805, 25.012], [5.139, 2.812, 23.428], [5.184, 4.56, 25.383], [5.185, 1.058, 25.382], [5.138, 6.315, 23.427], [0.155, 9.596, 15.943], [5.944, 4.37, 13.136], [0.848, 3.137, 16.873], [0.69, 2.545, 19.479], [5.421, 1.69, 17.354], [9.034, 10.451, 15.952], [10.335, 7.263, 17.251], [6.115, 2.537, 14.889], [3.646, 4.61, 19.068], [8.122, 3.296, 17.927], [0.034, 7.506, 14.58], [3.714, 3.679, 20.26], [6.451, 8.142, 21.68], [4.55, 2.906, 16.246], [5.095, 9.054, 17.568], [6.137, 6.788, 16.39], [9.196, 1.109, 14.722], [2.213, 5.211, 18.985], [9.205, 5.075, 14.306], [8.337, 6.386, 13.97], [1.817, 8.808, 18.957], [6.361, 8.474, 16.476], [4.826, 5.57, 19.1], [3.161, 9.095, 19.592], [1.752, 6.019, 16.229], [1.174, 7.718, 16.033], [2.074, 8.684, 17.441], [6.806, 3.219, 13.721], [9.619, 5.378, 18.915], [2.8, 0.921, 17.897]]}, "run_times": ["melt and quench of 2 cells with the learned potential PET-MAD, 64 runs (174 atoms): 2,220 to 6,675 s each on 4 vCPUs (AMD EPYC, Intel Xeon).", "r²SCAN relaxation, 128 runs (174 atoms): 137 to 687 s each on 16 vCPUs (AMD EPYC, Intel Xeon).", "HSE06 single point, 4 runs (174 atoms): 412 to 804 s each on 16 vCPUs (AMD EPYC, Intel Xeon)."]}